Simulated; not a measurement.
{"formula": "Zn0.75Cr0.25O", "space_group": "P6_3/mmc", "property": "random alloy", "of": {"alloy": "Zn1-xCrxO", "x": 0.25}, "method": {"name": "r²SCAN on a special quasirandom cell of 64 atoms, at 0 K and without the entropy of mixing; the gap is HSE06's without spin–orbit coupling, from that cell's highest filled level to its lowest empty one", "program": "The DFT code, and icet 4.0 for the arrangement", "known_error": "In our tests on 44 magnetic insulators of 3d metals, HSE06 missed the measured gap, mostly an edge of absorption, by 0.7 eV on average, and was usually too wide."}, "notes": ["The gap is that of one small arrangement, whose outermost levels may lie on a few atoms, so it can differ in a larger cell.", "The cell's spins were started in the antiferromagnetic order that was found for CrO. No other start was tried, so a lower state may exist, and a real alloy's spins may be disordered. The mixing energy is taken from each end member's own lowest state, which for ZnO has no moments.", "Without a U, r²SCAN's gap in a compound with moments on an open d shell can be several times too narrow, or missing.", "HSE06 can hold up the moments of an open d shell, and open a false gap in a compound that is really a metal, or make a real gap far too wide.", "r²SCAN can choose the wrong magnetic order for an end member, or give one to a crystal that really has none.", "The distances are means over each shared site's 5 nearest atoms."], "caution": "Some of these results are doubtful; see the notes after them.", "values": {"band_gap_eV": 0.96, "mixing_energy_meV_per_atom": 41.3, "interaction_parameter_eV_per_shared_site": 0.44, "formation_energy_eV_per_atom": -1.589, "net_spin_moment_μB_per_atom": 0.0, "mean_sizes_of_spin_moments_in_atomic_spheres_μB": {"Cr": 2.89}, "density_g_per_cm3": 5.71, "volume_Å3_per_atom": 11.36, "volume_above_vegards_law_percent": -1.9, "mean_nearest_neighbour_distances_Å": {"Zn–O": 2.08, "Cr–O": 2.1}}, "structure": {"cell": {"a": 3.483, "c": 4.331}, "sites": [[{"Zn": 0.75, "Cr": 0.25}, "2c", "1/3", "2/3", 0.25], ["O", "2d", "1/3", "2/3", 0.75]], "relaxed_in": "r²SCAN", "starting_structure": "one between the relaxed ZnO and CrO, both begun in the structure of ZnO, which is a measured one from the Crystallography Open Database"}, "ground_state": {"method": "r²SCAN", "program": "dft", "energy_above_hull_meV_per_atom": 226}, "notes_on_the_results": {"notes": ["CrO relaxes far from this structure, into space group Pc, and the mixing energy and Vegard's law are taken from that form.", "By a learned potential, CrO would distort in this structure and gain 3 meV per atom. Its energy and volume leave that out, while the alloy's cell was free to distort, so the mixing energy may be too low, and the departure from Vegard's law may be the distortion's.", "Among measured and predicted phases the hull is of ZnO (P6_3mc), ZnCr2O4 (Fd-3m) and Zn, and lies 185 meV per atom below those end members.", "The mixing energy takes the end members on the cell's own k-points, and would be 41.3 meV per atom with them on their usual meshes. In our tests on small cells of metals, the k-points left errors of up to 4 meV per atom in the mixing energy.", "The structure is the supercell's average, in ZnO's symmetry, and the atoms lie up to 0.44 Å from its sites. A learned potential took the relaxation's first steps, and DFT finished it.", "The formation energy is relative to antiferromagnetic bcc Cr, hcp Zn and O₂ molecules."]}, "run_times": {"this_property": ["r²SCAN single point, 2 runs (4 atoms): 5 s (1,008 k-points) and 6 s (245 k-points, spin-polarised) on 4 vCPUs (Intel Xeon).", "r²SCAN relaxation (4 atoms, 245 k-points, 4 steps): 5 s on 4 vCPUs (Intel Xeon).", "r²SCAN single point with band energies, 2 runs (4 atoms, 245 k-points): 4 s (bands at 3 k-points) and 6 s (bands at 125 k-points) on 4 vCPUs (Intel Xeon).", "The learned potential PET-OMat, first guess at the structure, which DFT may not use (4 atoms): 12 s on 4 vCPUs (AMD EPYC).", "r²SCAN single point, 26 runs: from 5 s (4 atoms, 405 k-points, spin-polarised, light settings) to 23 s (4 atoms, 2,400 k-points) on 4 vCPUs (AMD EPYC), summing to 4.0 min.", "r²SCAN single point, 21 runs (spin-polarised): from 9 s (16 atoms, 180 k-points, light settings) to 4.7 min (64 atoms, 150 k-points) on 16 vCPUs (AMD EPYC), summing to 14 min.", "r²SCAN relaxation, 2 runs (4 atoms, spin-polarised): 20 s (847 k-points, 8 steps) and 20 s (1,008 k-points, 6 steps) on 4 vCPUs (AMD EPYC).", "r²SCAN relaxation, 20 runs (spin-polarised): from 8 s (8 atoms, 420 k-points, 2 steps) to 95 s (64 atoms, 36 k-points, 3 steps) on 16 vCPUs (AMD EPYC), summing to 8.6 min.", "r²SCAN single point with band energies, 4 runs (spin-polarised): from 57 s (16 atoms, 1,296 k-points, bands at 26 k-points) to 14 min (64 atoms, 150 k-points, bands at 198 k-points) on 16 vCPUs (AMD EPYC), summing to 25 min.", "The learned potential PET-OMat, relaxations of the shaken end members, with the choice of their supercell (64 atoms): 2.5 min on 4 vCPUs (AMD EPYC).", "icet and the learned potential PET-OMat, search for a special quasirandom structure, and its relaxation to start DFT from (64 atoms): 2.5 min on 4 vCPUs (AMD EPYC).", "r²SCAN relaxation, unconverged, 5 runs (64 atoms, 36 k-points, spin-polarised): from 5.0 min to 6.5 min (both of those: 6 steps) on 16 vCPUs (AMD EPYC), summing to 30 min.", "HSE06 single point with band energies, 3 runs (64 atoms, 8 k-points, spin-polarised): from 2.5 min (bands at 3 k-points) to 4.2 min (bands at 8 k-points) on 32 vCPUs, summing to 9.3 min.", "PBEsol+U single point, 2 runs (64 atoms, 8 k-points, spin-polarised): 21 to 24 s each on 16 vCPUs (AMD EPYC).", "PBEsol+U search for the lowest filling of the orbitals (64 atoms, 8 k-points, spin-polarised, light settings): 45 s on 16 vCPUs (AMD EPYC).", "Together these used 27 vCPU-hours.", "Its runs, timed or not, include those on its pure end members."]}}